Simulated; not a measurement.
{"series": "Ions by the loss of F from MoH₅₋ₙFₙ, in the gas", "what_changes": "the number of H ligands that F replaces, n", "about": "These values are gathered from the members' own records, and the series may have further members that aren't given here. A pair of members is compared in the methods that have both. The methods disagree on it if two put it in opposite orders, each by more than any stated margin, and it's otherwise too close to tell if one is within that margin. Signs are counted likewise. A percentage is null where the mean size is within the margin. Agreement between methods doesn't show that they're right.", "quantities": [{"quantity": "the threshold at 0 K of dissociative attachment, with the electron on what is lost, in eV", "methods_and_checks": ["A threshold is the least energy that an electron has to bring for the parts at rest, with no barrier or resonance calculated, and a negative one means that the step gives out energy. Single points in PySCF, in a triple-zeta basis with diffuse functions (quadruple zeta for CCSD(T)), on ωB97X-D3(BJ) structures, with a shared spin–orbit shift and, unless the value is vertical, zero-point energy. A member may never have been made. Each ion has the lowest form that any start reached. Other isomers weren't searched for, and may lie lower. Thresholds of attachment aren't checked against measurements."], "members": [{"member": "e⁻ + MoH2F3 → MoH2F2 + F⁻", "note": "The singlet of MoH2F2 lies too close to its triplet to be sure of its spin.", "ωB97M-V": 0.98, "PBE0-D3(BJ)": 1.06, "r²SCAN-D4": 1.21, "B2GP-PLYP-D3(BJ)": 0.98, "CCSD(T)": 1.04}, {"member": "e⁻ + MoHF4 → MoHF3 + F⁻", "ωB97M-V": 0.45, "PBE0-D3(BJ)": 0.52, "r²SCAN-D4": 0.82, "B2GP-PLYP-D3(BJ)": 0.48, "CCSD(T)": 0.49}, {"member": "e⁻ + MoF5 → MoF4 + F⁻", "ωB97M-V": 0.62, "PBE0-D3(BJ)": 0.7, "r²SCAN-D4": 1.06, "B2GP-PLYP-D3(BJ)": 0.65, "CCSD(T)": 0.67}], "agreement": {"margin": 0.05, "all methods": {"on_each_member's_sign": {"agree": 3, "disagree": 0}, "on_each_pair's_order": {"agree": 3, "disagree": 0}}, "PBE0-D3(BJ) against ωB97M-V": {"on_each_member's_sign": {"agree": 3, "disagree": 0}, "on_each_pair's_order": {"agree": 3, "disagree": 0}, "mean_difference": 0.0767, "mean_absolute_difference_as_percent_of_the_mean_size": 11.2, "mean_absolute_difference_in_changes_between_members_as_percent_of_their_mean_size": 1.9}, "r²SCAN-D4 against ωB97M-V": {"on_each_member's_sign": {"agree": 3, "disagree": 0}, "on_each_pair's_order": {"agree": 3, "disagree": 0}, "mean_difference": 0.347, "mean_absolute_difference_as_percent_of_the_mean_size": 50.7, "mean_absolute_difference_in_changes_between_members_as_percent_of_their_mean_size": 39.6}, "B2GP-PLYP-D3(BJ) against ωB97M-V": {"on_each_member's_sign": {"agree": 3, "disagree": 0}, "on_each_pair's_order": {"agree": 3, "disagree": 0}, "mean_difference": 0.02, "mean_absolute_difference_as_percent_of_the_mean_size": 2.9, "mean_absolute_difference_in_changes_between_members_as_percent_of_their_mean_size": 5.7}, "CCSD(T) against ωB97M-V": {"on_each_member's_sign": {"agree": 3, "disagree": 0}, "on_each_pair's_order": {"agree": 3, "disagree": 0}, "mean_difference": 0.05, "mean_absolute_difference_as_percent_of_the_mean_size": 7.3, "mean_absolute_difference_in_changes_between_members_as_percent_of_their_mean_size": 3.8}}}, {"quantity": "the threshold at 0 K of dissociative ionisation, in eV", "methods_and_checks": ["A threshold is the least energy that an electron has to bring for the parts at rest, with no barrier or resonance calculated, and a negative one means that the step gives out energy. Single points in PySCF, in a triple-zeta basis with diffuse functions (quadruple zeta for CCSD(T)), on ωB97X-D3(BJ) structures, with a shared spin–orbit shift and, unless the value is vertical, zero-point energy. A member may never have been made. Each ion has the lowest form that any start reached. Other isomers weren't searched for, and may lie lower. The check that follows covers only the members that are marked as within it. On 16 measured thresholds of dissociative ionisation (of halomethanes, three hydrides and three carbonyls), ωB97M-V is off by a mean of 0.25 eV (2.1%), which passes the limit of 3% that was set beforehand, as do its trends."], "members": [{"member": "e⁻ + MoH2F3 → MoH2F2⁺ (rearranged) + F + 2 e⁻", "note": "MoH2F2⁺ has 1 new H–H contact at a bonding distance (0.89 Å). So this value isn't comparable with an intact ion's.", "ωB97M-V": 13.19, "PBE0-D3(BJ)": 13.28, "r²SCAN-D4": 13.56, "B2GP-PLYP-D3(BJ)": 13.26, "CCSD(T)": 13.33}, {"member": "e⁻ + MoHF4 → MoHF3⁺ + F + 2 e⁻", "ωB97M-V": 13.35, "PBE0-D3(BJ)": 13.27, "r²SCAN-D4": 13.44, "B2GP-PLYP-D3(BJ)": 13.33, "CCSD(T)": 13.38}, {"member": "e⁻ + MoF5 → MoF4⁺ + F + 2 e⁻", "ωB97M-V": 13.51, "PBE0-D3(BJ)": 13.41, "r²SCAN-D4": 13.54, "B2GP-PLYP-D3(BJ)": 13.47, "CCSD(T)": 13.54}], "agreement": {"margin": 0.05, "all methods": {"on_each_member's_sign": {"agree": 3, "disagree": 0}, "on_each_pair's_order": {"agree": 1, "disagree": 1, "too_close_to_tell": 1}}, "PBE0-D3(BJ) against ωB97M-V": {"on_each_member's_sign": {"agree": 3, "disagree": 0}, "on_each_pair's_order": {"agree": 2, "disagree": 0, "too_close_to_tell": 1}, "mean_difference": -0.03, "mean_absolute_difference_as_percent_of_the_mean_size": 0.7, "mean_absolute_difference_in_changes_between_members_as_percent_of_their_mean_size": 59.4}, "r²SCAN-D4 against ωB97M-V": {"on_each_member's_sign": {"agree": 3, "disagree": 0}, "on_each_pair's_order": {"agree": 1, "disagree": 1, "too_close_to_tell": 1}, "mean_difference": 0.163, "mean_absolute_difference_as_percent_of_the_mean_size": 1.2, "mean_absolute_difference_in_changes_between_members_as_percent_of_their_mean_size": 106.3}, "B2GP-PLYP-D3(BJ) against ωB97M-V": {"on_each_member's_sign": {"agree": 3, "disagree": 0}, "on_each_pair's_order": {"agree": 3, "disagree": 0}, "mean_difference": 0.00333, "mean_absolute_difference_as_percent_of_the_mean_size": 0.3, "mean_absolute_difference_in_changes_between_members_as_percent_of_their_mean_size": 34.4}, "CCSD(T) against ωB97M-V": {"on_each_member's_sign": {"agree": 3, "disagree": 0}, "on_each_pair's_order": {"agree": 2, "disagree": 0, "too_close_to_tell": 1}, "mean_difference": 0.0667, "mean_absolute_difference_as_percent_of_the_mean_size": 0.5, "mean_absolute_difference_in_changes_between_members_as_percent_of_their_mean_size": 34.4}}}, {"quantity": "the threshold at 0 K of dissociative attachment, with the electron on what remains, in eV", "methods_and_checks": ["A threshold is the least energy that an electron has to bring for the parts at rest, with no barrier or resonance calculated, and a negative one means that the step gives out energy. Single points in PySCF, in a triple-zeta basis with diffuse functions (quadruple zeta for CCSD(T)), on ωB97X-D3(BJ) structures, with a shared spin–orbit shift and, unless the value is vertical, zero-point energy. A member may never have been made. Each ion has the lowest form that any start reached. Other isomers weren't searched for, and may lie lower. Thresholds of attachment aren't checked against measurements."], "members": [{"member": "e⁻ + MoH2F3 → MoH2F2⁻ + F", "note": "The doublet of MoH2F2⁻ lies too close to its quartet to be sure of its spin.", "ωB97M-V": 2.9, "PBE0-D3(BJ)": 2.93, "r²SCAN-D4": 3.21, "B2GP-PLYP-D3(BJ)": 2.98, "CCSD(T)": 2.93}, {"member": "e⁻ + MoHF4 → MoHF3⁻ + F", "ωB97M-V": 2.3, "PBE0-D3(BJ)": 2.34, "r²SCAN-D4": 2.8, "B2GP-PLYP-D3(BJ)": 2.4, "CCSD(T)": 2.33}, {"member": "e⁻ + MoF5 → MoF4⁻ + F", "note": "CCSD(T) is unsure, since its triples move it by 0.65 eV for this value.", "ωB97M-V": 1.5, "PBE0-D3(BJ)": 1.6, "r²SCAN-D4": 2.13, "B2GP-PLYP-D3(BJ)": 1.61, "CCSD(T)": 1.47}], "agreement": {"margin": 0.05, "all methods": {"on_each_member's_sign": {"agree": 3, "disagree": 0}, "on_each_pair's_order": {"agree": 3, "disagree": 0}}, "PBE0-D3(BJ) against ωB97M-V": {"on_each_member's_sign": {"agree": 3, "disagree": 0}, "on_each_pair's_order": {"agree": 3, "disagree": 0}, "mean_difference": 0.0567, "mean_absolute_difference_as_percent_of_the_mean_size": 2.5, "mean_absolute_difference_in_changes_between_members_as_percent_of_their_mean_size": 5.0}, "r²SCAN-D4 against ωB97M-V": {"on_each_member's_sign": {"agree": 3, "disagree": 0}, "on_each_pair's_order": {"agree": 3, "disagree": 0}, "mean_difference": 0.48, "mean_absolute_difference_as_percent_of_the_mean_size": 21.5, "mean_absolute_difference_in_changes_between_members_as_percent_of_their_mean_size": 22.9}, "B2GP-PLYP-D3(BJ) against ωB97M-V": {"on_each_member's_sign": {"agree": 3, "disagree": 0}, "on_each_pair's_order": {"agree": 3, "disagree": 0}, "mean_difference": 0.0967, "mean_absolute_difference_as_percent_of_the_mean_size": 4.3, "mean_absolute_difference_in_changes_between_members_as_percent_of_their_mean_size": 2.1}, "CCSD(T) against ωB97M-V": {"on_each_member's_sign": {"agree": 3, "disagree": 0}, "on_each_pair's_order": {"agree": 3, "disagree": 0}, "mean_difference": 0.01, "mean_absolute_difference_as_percent_of_the_mean_size": 1.3, "mean_absolute_difference_in_changes_between_members_as_percent_of_their_mean_size": 4.3}}}]}